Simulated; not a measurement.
{"formula": "AgPtSbS3", "space_group": "P2_12_12_1", "property": "effective masses", "method": {"name": "r²SCAN without spin–orbit coupling or phonons, as the bare bands' conductivity masses, averaged over each edge's carriers at 300 K", "program": "The DFT code and BoltzTraP2 26.3.1", "known_error": "In our tests against HSE06 with spin–orbit coupling, r²SCAN's mean masses were 8% off for the electrons of 12 semiconductors and 13% off for the holes of nine, which were mostly too light."}, "notes": ["A carrier's mass is the harmonic mean over directions.", "The distance to the next band is the least at one k-point, among the states within 0.1 eV of the edge.", "Spin–orbit coupling on its heavy atoms can change the masses markedly.", "Coordinates of k are in the reciprocal axes of the conventional cell.", "The remaining notes are on the crystal's structure and ground state.", "r²SCAN puts Cu's and Ag's filled d levels too high, so such a compound's gap is typically 0.6 to 1.1 eV too narrow, and can close."], "values": {"electron_mass_mₑ": 0.96, "electron_masses_by_direction_mₑ": {"along c": 0.68, "along b": 1.1, "along a": 1.4}, "electron_density_of_states_mass_mₑ": 1.6, "effective_density_of_conduction_states_at_300_K_per_cm3": 5e+19, "conduction_bottom_at": "near k = (0.3, 0, 0)", "distance_to_the_next_conduction_band_eV": 0.0, "hole_mass_mₑ": 1.1, "hole_masses_by_direction_mₑ": {"along b": 0.7, "along c": 1.0, "along a": 4.0}, "hole_density_of_states_mass_mₑ": 2.1, "effective_density_of_valence_states_at_300_K_per_cm3": 7.8e+19, "valence_top_at": "near k = (0.17, 0, 0)", "distance_to_the_next_valence_band_eV": 0.05}, "structure": {"cell": {"a": 4.981, "b": 7.974, "c": 13.406}, "sites": [["Ag", "4a", 0.0443, 0.1394, 0.4407], ["Pt", "4a", 0.0153, 0.6112, 0.7458], ["Sb", "4a", 0.0199, 0.1511, 0.1297], ["S", "4a", 0.1854, 0.126, 0.9127], ["S", "4a", 0.2239, 0.356, 0.7121], ["S", "4a", 0.2159, 0.5941, 0.9019]], "relaxed_in": "r²SCAN", "starting_structure": "a calculated one from the Open Quantum Materials Database"}, "ground_state": {"method": "r²SCAN", "program": "dft", "energy_above_hull_meV_per_atom": 11, "magnetic_order": "none"}, "run_times": {"this_property": ["r²SCAN single point with band energies, 6 runs (24 atoms, 24 k-points): from 18 s (bands at 30 k-points) to 2.6 min (bands at 320 k-points) on 16 vCPUs, summing to 9.2 min.", "r²SCAN single point with band energies (24 atoms, 24 k-points, bands at 1 k-point): 29 s on 4 vCPUs (AMD EPYC).", "BoltzTraP2, band interpolation and Boltzmann transport (24 atoms, 8 bands, 563 irreducible k-points): 11 s on 4 vCPUs (Intel Xeon).", "Together these used 2.5 vCPU-hours."]}}